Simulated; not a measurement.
{"formula": "TbFe6Ga6", "space_group": "Immm", "property": "magnetic moments under pressure", "method": {"name": "r²SCAN, from cells of slightly less and more volume with the shape and atoms relaxed, at 0 K", "program": "our DFT code", "known_error": "In our tests of r²SCAN on three strongly magnetic metals, the net moment's fall with pressure was within 12% of the measured one in two of them, but three times too small in YFe₂, and in 29 crystals whose d ln m/d ln V was 1 or more, another meta-GGA found no magnetic order in half, and typically differed by a factor of two in the rest; none of those tests used our PAW files with 4f in the core."}, "notes": ["The remaining notes are on the crystal's structure and ground state.", "Tb is calculated as trivalent, with its 4f electrons held in the core, so their moment and levels are left out. Its PAW file is pslibrary's, regenerated with an added f projector that was set by agreement with VASP.", "r²SCAN can give a metal moments that are too large, or that the real one lacks, and can choose the wrong order."], "structure": {"cell": {"a": 5.009, "b": 8.564, "c": 8.62}, "sites": [["Tb", "2a", 0, 0, 0], ["Fe", "4h", 0, 0.2578, 0.5], ["Fe", "8k", 0.25, 0.25, 0.25], ["Ga", "4g", 0, 0.3337, 0], ["Ga", "4i", 0, 0, 0.346], ["Ga", "4j", 0.5, 0, 0.1887]], "relaxed_in": "r²SCAN", "starting_structure": "a calculated one from the Materials Project"}, "values": {"log_moment_slope_with_log_volume": 1.15, "hydrostatic_bulk_modulus_GPa": 122}, "ground_state": {"method": "r²SCAN", "program": "our DFT code", "energy_above_hull_meV_per_atom": 0, "magnetic_order_without_4f_moments": "ferromagnetic"}, "notes_on_the_results": {"notes": ["With 2% less and more volume (steps of 0.02 in ln V), and the shape and atoms relaxed, in the same magnetic order, the pressure changes by +2.63 and −2.26 GPa, which is a bulk modulus of 122 GPa. Each 1% of volume changes a by 0.32%, b by 0.35% and c by 0.33%.", "The integral of the spin density's size, which is 1.28 μB per atom, changes by −2.11% when squeezed and by +2.51% when stretched, so d ln m/d ln V is 1.15. The net moment changes by −0.161 and +0.242 μB per formula unit."]}, "run_times": {"this_property": ["Our DFT code, r²SCAN relaxation in a fixed cell, 6 runs (13 atoms, 500 k-points, spin-polarised): from 27 s (3 steps) to 53 s (4 steps) on 16 vCPUs (AMD EPYC), summing to 4.0 min."]}}